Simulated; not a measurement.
{"formula": "Al4As2O9", "space_group": "Pbam", "property": "electric field gradients and quadrupole couplings", "method": {"name": "r²SCAN", "program": "dft", "known_error": "In our tests on 74 crystals, 83 quadrupole couplings of various elements lay typically 10% from the measured ones, and within 25% four times in five, though small ones can be far off."}, "notes": ["The gradients are for atoms at rest. Vzz is the tensor's principal value of largest size. A coupling is the size of eQVzz/h, for the isotope's tabulated quadrupole moment Q (Stone, IAEA, INDC(NDS)-0833, 2021). A site's number counts its element's sites in the structure's order.", "The remaining notes are on the crystal's structure and ground state.", "The gap in r²SCAN is typically 20 to 30% too narrow, by our tests."], "values": {"sites": {"Al1": {"Vzz_1e21_V_per_m2": 1.68, "asymmetry": 0.24, "isotope": "27Al", "quadrupole_coupling_size_MHz": 5.96, "highest_NQR_line_MHz": 1.77}, "Al2": {"Vzz_1e21_V_per_m2": -3.12, "asymmetry": 0.14, "isotope": "27Al", "quadrupole_coupling_size_MHz": 11.0, "highest_NQR_line_MHz": 3.3}, "As": {"Vzz_1e21_V_per_m2": -26.3, "asymmetry": 0.04, "Vzz_axis": "at 58° to its shortest bond (to O)", "isotope": "75As", "quadrupole_coupling_size_MHz": 198, "highest_NQR_line_MHz": 99.0}, "O1": {"Vzz_1e21_V_per_m2": 4.97, "asymmetry": 0.14, "isotope": "17O", "quadrupole_coupling_size_MHz": 3.07, "highest_NQR_line_MHz": 0.919}, "O2": {"Vzz_1e21_V_per_m2": -4.06, "asymmetry": 0.38, "isotope": "17O", "quadrupole_coupling_size_MHz": 2.51, "highest_NQR_line_MHz": 0.734}, "O3": {"Vzz_1e21_V_per_m2": 8.45, "asymmetry": 0.57, "isotope": "17O", "quadrupole_coupling_size_MHz": 5.23, "highest_NQR_line_MHz": 1.49}, "O4": {"Vzz_1e21_V_per_m2": 9.44, "asymmetry": 0.77, "isotope": "17O", "quadrupole_coupling_size_MHz": 5.84, "highest_NQR_line_MHz": 1.6}}}, "structure": {"cell": {"a": 7.679, "b": 7.884, "c": 5.58}, "sites": [["Al", "4e", 0, 0, 0.2423], ["Al", "4g", 0.1519, 0.3413, 0], ["As", "4h", 0.1951, 0.6901, 0.5], ["O", "2c", 0, 0.5, 0], ["O", "4g", 0.1286, 0.9046, 0], ["O", "4h", 0.1385, 0.9143, 0.5], ["O", "8i", 0.1438, 0.2037, 0.2607]], "relaxed_in": "r²SCAN", "starting_structure": "a guess, made by putting other elements into another crystal's structure, and relaxing or resizing it with learned potentials"}, "ground_state": {"method": "r²SCAN", "program": "dft", "energy_above_hull_meV_per_atom": 0, "magnetic_order": "none"}, "notes_on_the_results": {"notes": ["Among the atoms of As, Vzz lies along 2 different directions.", "By Löwdin's projections, As's p orbital along the axis of Vzz holds 0.93 electrons, and the two across it 0.55 each on average. These counts move charge from anions to cations, so they compare only between sites with like neighbours, and to about 0.03 electron. In our tests such counts followed large changes of a gradient, but not always those of about 10%."]}, "run_times": {"this_property": ["r²SCAN single point with electric field gradients (30 atoms, 120 k-points): 9 s on 16 vCPUs (AMD EPYC).", "r²SCAN single point (30 atoms, 120 k-points): 11 s on 16 vCPUs (AMD EPYC).", "Together these used 5.3 vCPU-minutes."]}}